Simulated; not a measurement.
{"material": "amorphous Ge₄₀Te₃₁S₂₉", "family": "selector and phase-change alloys", "design": {"base": "Ge", "second": "S", "second_percent": 29, "third": "Te", "third_percent": 31, "fourth": null, "fourth_percent": 0}, "nominal_atomic_percent": {"Ge": 40.0, "S": 29.0, "Te": 31.0}, "method": "One cell of this glass, which learned potentials quenched from the melt and DFT then relaxed. One cell's values scatter about the glass's. The melts were cooled under a load, which was chosen to bring six trial glasses near their measured densities. So fast a quench leaves more disorder than a real glass has, and the composition may really crystallise or unmix. VASP then calculated the cells in r²SCAN+rVV10 at one k-point, without spin. A cell counts as relaxed if no force is over 0.15 eV/Å. A learned potential proposes how the ions follow a strain or a field, and directions in which it slides are pinned. That can leave one cell's modulus a fifth too high. The moduli are Voigt's averages, an upper bound. Neighbours are counted within 0.4 Å of the sum of their covalent radii but not across four-membered rings, and their means are over the atoms. The mean bond length averages each kind of bond's median. The formation energy is from the elements' crystals and molecules, whose runs had their own cutoff and k-meshes, with no correction. The electrons' responses are plain r²SCAN's. The spectrum is of independent electrons on a finer mesh, with the empty bands raised by HSE06's shift. Tauc's line is fitted where α is 100,000 to 400,000 per cm. The index is at 1550 nm, from that spectrum alone. The index leaves out the defects' absorption, below the Tauc gap or under 0.25 eV in r²SCAN. A nearly gapless cell's index can be a fifth from the others'.", "check_against_measurements": {"summary": "Against measurements on chalcogenide films and glasses, this method's mean error, and its root-mean-square error in a change, were: density 3% low and 4% (32 cases, and 1 with no value); Young's modulus 14% low and 20% (32 cases); index 7% high and 11% (18 cases); dielectric constant κ 4% high and 24% (8 cases, and 2 with no value); Tauc gap 22% low and 29% (27 cases). Over amorphous materials of all sorts, they were 1% high and 2% for 50 bond lengths, and 1% high and 13% for 53 coordination numbers. Between like materials the Tauc gap did no better than predicting no change. There were too few cases to judge dielectric constant κ. No formation energy or thermal conductivity was compared.", "properties": {"density": {"bar": "met", "least_change_taken_as_resolved": "10%"}, "Young's modulus": {"bar": "missed, with an error in a change of 20%, against a bar of 13% and 44% for predicting no change", "least_change_taken_as_resolved": "22%"}, "refractive index": {"bar": "missed, with an error in a change of 11%, against a bar of 3.5% and 22% for predicting no change", "least_change_taken_as_resolved": "13%"}, "mean bond length": {"bar": "missed, with an error in a change of 2.7% among films, against a bar of 2% and 22% for predicting no change", "least_change_taken_as_resolved": "4%"}, "mean coordination number": {"bar": "missed, with an error in a change of 13% (15% among films), against a bar of 10% and 69% for predicting no change", "least_change_taken_as_resolved": "17%"}}, "failed": {"Tauc gap, between like materials": "an error in a change of 29%, against a bar of 9% and 24% for predicting no change"}}, "atoms_in_the_cell": {"Ge": 40, "S": 29, "Te": 31}, "density_g_per_cm3": 4.415, "youngs_modulus_gpa": 26.066, "mean_coordination": 2.82, "mean_bond_length_angstrom": 2.471, "formation_energy_ev_per_atom": -0.098, "bulk_modulus_gpa": 18.086, "shear_modulus_gpa": 10.345, "failures": [], "structure_from_the_learned_potential": {"cubic_cell_side_angstrom": 14.226, "positions_angstrom": {"Ge": [[6.38, 3.38, 2.013], [13.359, 5.508, 1.039], [7.039, 7.477, 13.596], [13.518, 4.053, 4.62], [8.105, 8.736, 2.826], [3.698, 10.085, 5.689], [1.253, 10.27, 14.138], [2.255, 1.888, 12.339], [3.472, 12.383, 3.114], [13.475, 8.746, 2.455], [12.494, 1.537, 9.511], [7.326, 12.689, 2.533], [5.756, 2.301, 12.789], [1.509, 6.052, 0.356], [0.223, 9.642, 10.447], [12.752, 9.666, 8.387], [13.934, 0.652, 5.143], [5.77, 1.094, 2.875], [5.552, 11.106, 2.921], [11.784, 13.529, 8.53], [6.775, 3.015, 5.608], [9.041, 3.221, 11.254], [1.453, 0.966, 1.904], [3.153, 9.371, 12.389], [3.691, 8.349, 8.557], [4.416, 2.208, 9.667], [12.789, 7.341, 5.682], [4.75, 5.237, 1.814], [12.203, 3.724, 8.4], [7.279, 0.441, 9.955], [10.486, 7.22, 13.474], [12.675, 2.531, 11.88], [13.23, 12.031, 7.103], [9.848, 13.99, 12.37], [5.244, 6.289, 5.183], [9.102, 11.706, 1.246], [11.901, 9.31, 13.227], [7.389, 6.662, 6.448], [6.307, 9.816, 13.76], [1.251, 3.271, 9.39]], "S": [[0.697, 13.425, 6.542], [10.606, 1.999, 12.75], [7.948, 11.293, 13.572], [5.779, 10.033, 4.861], [12.064, 7.054, 2.096], [5.247, 10.203, 11.844], [2.184, 11.047, 4.375], [10.01, 9.997, 2.33], [5.737, 0.964, 8.4], [13.876, 8.536, 12.433], [6.109, 13.951, 1.131], [0.771, 2.589, 5.481], [3.301, 0.653, 10.807], [14.056, 8.068, 7.499], [13.246, 9.387, 4.524], [3.831, 2.18, 13.945], [3.174, 3.373, 8.253], [6.679, 0.366, 12.124], [14.175, 4.826, 8.529], [4.815, 9.85, 1.2], [5.401, 7.011, 3.066], [1.707, 3.89, 11.517], [4.739, 4.146, 5.198], [14.115, 13.977, 3.111], [9.103, 1.633, 9.511], [7.301, 3.116, 14.196], [5.551, 3.613, 10.988], [0.464, 1.218, 9.158], [0.274, 6.016, 4.712]], "Te": [[8.72, 6.593, 1.159], [2.006, 7.619, 10.357], [9.36, 7.225, 4.759], [2.968, 7.516, 6.061], [2.389, 4.429, 2.316], [5.597, 6.924, 9.413], [12.123, 12.71, 11.124], [12.83, 3.258, 2.234], [10.606, 5.064, 9.913], [10.591, 10.406, 11.274], [10.676, 13.639, 0.7], [7.463, 0.041, 4.576], [7.76, 12.138, 9.788], [3.469, 0.616, 4.079], [7.573, 8.645, 8.059], [4.794, 6.179, 13.56], [3.595, 10.906, 8.161], [8.312, 3.982, 3.568], [2.456, 12.741, 0.78], [11.281, 4.073, 5.977], [1.839, 11.529, 11.299], [12.893, 10.863, 0.932], [0.093, 0.766, 13.22], [12.158, 5.276, 12.94], [9.842, 9.516, 6.338], [9.476, 12.476, 7.635], [8.644, 7.385, 11.555], [11.358, 0.823, 5.507], [7.918, 4.423, 7.57], [11.582, 12.278, 5.03], [1.731, 8.249, 1.94]]}}, "structure_relaxed_by_dft": {"cubic_cell_side_angstrom": 14.31, "positions_angstrom": {"Ge": [[6.384, 3.43, 1.958], [13.495, 5.445, 0.981], [7.02, 7.685, 13.662], [13.402, 4.026, 4.781], [8.38, 8.875, 2.784], [3.877, 10.064, 5.701], [1.775, 10.313, 0.276], [2.11, 1.94, 12.427], [3.739, 12.496, 3.218], [13.472, 8.774, 2.313], [12.387, 1.507, 9.576], [7.776, 12.828, 3.001], [5.617, 2.385, 12.842], [1.569, 6.183, 0.48], [0.317, 9.474, 10.377], [13.585, 9.963, 8.142], [13.888, 0.55, 5.17], [5.897, 1.205, 2.988], [5.879, 11.255, 3.03], [11.382, 13.614, 8.605], [7.091, 3.269, 5.429], [8.926, 3.167, 11.412], [1.4, 0.949, 2.018], [3.074, 9.291, 12.524], [3.718, 8.245, 8.578], [4.241, 2.297, 9.739], [13.443, 7.788, 5.804], [4.785, 5.304, 1.791], [12.04, 3.73, 8.514], [7.085, 0.464, 10.034], [10.56, 7.184, 13.495], [12.593, 2.432, 11.967], [12.928, 12.244, 7.193], [9.737, 14.031, 12.589], [5.599, 6.26, 5.076], [9.156, 11.781, 1.253], [11.972, 9.25, 12.977], [7.758, 6.699, 6.245], [6.312, 10.025, 13.944], [1.04, 3.319, 9.44]], "S": [[0.486, 13.362, 6.625], [10.527, 1.984, 12.879], [8.009, 11.432, 13.616], [5.966, 10.127, 4.993], [12.148, 7.057, 1.848], [4.999, 10.557, 12.229], [2.386, 11.179, 4.469], [10.27, 9.983, 1.988], [5.587, 1.101, 8.454], [13.567, 8.114, 11.837], [6.545, 14.057, 1.455], [0.62, 2.521, 5.558], [3.123, 0.719, 10.858], [0.785, 9.028, 6.71], [12.66, 9.336, 4.315], [3.705, 2.281, 14.029], [2.995, 3.512, 8.343], [6.422, 0.399, 12.185], [13.993, 4.88, 8.621], [4.936, 9.973, 1.409], [5.528, 7.07, 2.99], [1.481, 3.921, 11.595], [4.979, 4.094, 5.082], [14.233, 13.914, 3.174], [8.969, 1.599, 9.651], [7.224, 3.189, 14.184], [5.377, 3.713, 11.057], [0.296, 1.258, 9.165], [0.183, 6.038, 4.815]], "Te": [[8.73, 6.694, 1.053], [1.871, 7.347, 10.096], [9.679, 7.694, 4.843], [3.362, 7.411, 6.023], [2.407, 4.536, 2.429], [5.814, 7.2, 9.646], [11.957, 12.868, 11.129], [12.819, 3.291, 2.347], [10.38, 5.053, 10.032], [10.654, 10.42, 11.005], [10.905, 13.572, 0.668], [7.341, 0.669, 5.131], [7.534, 12.258, 9.872], [3.518, 0.677, 4.082], [7.499, 8.581, 7.991], [4.766, 6.353, 13.658], [3.586, 10.809, 8.17], [8.471, 4.099, 3.339], [2.626, 12.867, 0.881], [11.135, 4.092, 6.054], [1.609, 11.394, 11.484], [13.349, 10.776, 0.512], [14.294, 0.756, 13.355], [12.219, 5.126, 12.984], [11.795, 8.098, 7.811], [9.162, 12.402, 7.647], [8.664, 7.487, 11.627], [11.272, 0.646, 5.441], [8.069, 4.436, 7.545], [11.401, 12.196, 5.015], [1.707, 8.287, 2.293]]}}, "run_times": ["melt and quench on a learned NEP in LAMMPS, and an anneal on PET-MAD-S 1.6, 6 runs (100 atoms): 952 to 2,401 s each on 4 vCPUs (AMD EPYC).", "r²SCAN+rVV10 relaxation in VASP, 6 runs (100 atoms): 838 to 1,718 s each on 16 vCPUs (AMD EPYC, Intel Xeon).", "r²SCAN response to a field in VASP, 4 runs (100 atoms): 2,607 to 3,549 s each on 16 vCPUs (AMD EPYC).", "r²SCAN+rVV10 force constants in VASP, 4 runs (100 atoms): 312 to 833 s each on 16 vCPUs (AMD EPYC, Intel Xeon).", "r²SCAN+rVV10 elastic constants in VASP, 6 runs (100 atoms): 1,106 to 1,718 s each on 16 vCPUs (AMD EPYC).", "HSE06 levels in VASP, 4 runs (100 atoms): 155 to 277 s each on 16 vCPUs (AMD EPYC, Intel Xeon).", "r²SCAN optical spectrum in VASP, 4 runs (100 atoms): 691 to 909 s each on 16 vCPUs (AMD EPYC)."]}